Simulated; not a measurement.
{"formula": "Li8TaNb7O24", "space_group": "R3", "property": "core-level binding energy in X-ray photoemission", "of": {"line": "Nb 3d5/2"}, "method": {"name": "HSE06 without the valence electrons' spin–orbit coupling, with a core electron taken out of one atom in a supercell of 80 atoms, and the valence electrons relaxed (ΔSCF)", "program": "dft", "known_error": "In our tests without moments, this calculation in HSE06 put 15 measured lines of elements past Ti too low by 0.4 to 2.8 eV, so only differences between one element's crystals should be set against measurements."}, "notes": ["The hole leaves the supercell charged. The DFT code adds 0.45 eV for its periodic images, with the electrons' permittivity of 4.7 to 4.9 that it gives in r²SCAN.", "Counted from the valence band's top, an energy tells as much of that top as of the atom's charge, and a spectrum that is counted from the Fermi level would lie higher.", "The sites of Nb are numbered as the structure lists them, and a value without a site is the mean over its atoms.", "The energies are the calculation's own, with no measured line to set their scale. In the supercell, the DFT code's search for a lower state of the electrons was off. Satellites, vibrations and surfaces are left out.", "The remaining notes are on the crystal's structure and ground state.", "In a wide-gap oxide of Ti, V, Nb, Ta, Mo or W, the gap in r²SCAN is typically 0 to 15% below the measured edge of absorption, by our tests."], "structure": {"cell": {"a": 10.274, "c": 13.874}, "sites": [["Li", "3a", 0, 0, 0], ["Li", "3a", 0, 0, 0.4978], ["Li", "9b", 0.0001, 0.4999, 0.4984], ["Li", "9b", 0.1666, 0.8326, 0.3323], ["Ta", "3a", 0, 0, 0.7836], ["Nb", "3a", 0, 0, 0.2802], ["Nb", "9b", 0.0021, 0.5017, 0.281], ["Nb", "9b", 0.1666, 0.8334, 0.1135], ["O", "9b", 0.0222, 0.1717, 0.2171], ["O", "9b", 0.022, 0.3508, 0.7168], ["O", "9b", 0.0225, 0.6721, 0.2174], ["O", "9b", 0.0237, 0.8515, 0.7173], ["O", "9b", 0.1494, 0.4777, 0.217], ["O", "9b", 0.1497, 0.6719, 0.7173], ["O", "9b", 0.1616, 0.0185, 0.8834], ["O", "9b", 0.1615, 0.1445, 0.3839]], "relaxed_in": "r²SCAN", "starting_structure": "an ordered model of a disordered alloy, made by putting other elements into a structure from the Materials Project or the Crystallography Open Database and relaxing it with the learned potential PET-OMat"}, "values": {"binding_energy_from_the_valence_band_top_eV": 202.71, "binding_energy_from_the_valence_band_top_by_site_eV": {"Nb1": 202.68, "Nb2": 202.73, "Nb3": 202.69}, "counted_from": "the valence band's top"}, "ground_state": {"method": "r²SCAN", "program": "dft", "energy_above_hull_meV_per_atom": 0, "magnetic_order": "none"}, "notes_on_the_results": {"notes": ["The same calculation in plain r²SCAN gives a mean of 204.47 eV. Part of that difference is the core's own, and alike in all of the element's crystals."]}, "run_times": {"this_property": ["HSE06 single point (40 atoms, 18 k-points): 55 s on 16 vCPUs (AMD EPYC).", "r²SCAN DFPT permittivity and Born charges with their ground state (40 atoms, 3×3×3 k-mesh, further k-points of its own for the field's response): 30 s on 16 vCPUs (AMD EPYC).", "pydefect, image-charge correction: 2 s on 4 vCPUs (Intel Xeon).", "HSE06 ΔSCF core-level binding energy from a ground state and a spin-polarised core-hole run (80 atoms, 9 k-points): 28 min on 16 vCPUs (AMD EPYC).", "HSE06 ΔSCF core-level binding energy from a ground state and a spin-polarised core-hole run, 2 runs (80 atoms, 9 k-points): 22 to 24 min each on 32 vCPUs (AMD EPYC).", "r²SCAN single point (40 atoms, 18 k-points): 28 s on 4 vCPUs (AMD EPYC).", "r²SCAN ΔSCF core-level binding energy from a ground state and a spin-polarised core-hole run, 3 runs (80 atoms, 9 k-points): 85 s to 2.1 min each on 16 vCPUs (AMD EPYC), summing to 5.4 min.", "Together these used 34 vCPU-hours."]}}